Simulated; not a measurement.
{"formula": "K2Fe3(P2O7)2·2H2O", "space_group": "P2_1/c", "property": "band gap", "method": {"name": "HSE06, without phonons or spin–orbit coupling", "program": "dft", "known_error": "In our tests on 44 magnetic insulators of 3d metals, HSE06 missed the measured gap, mostly an edge of absorption, by 0.7 eV on average, and was usually too wide."}, "notes": ["Excitations within a partly filled d shell can absorb light far below this gap.", "Coordinates of k are in the reciprocal axes of the conventional cell.", "The remaining notes are on the crystal's structure and ground state.", "r²SCAN+U can choose the wrong magnetic order, or give one to a crystal that really has none."], "structure": {"cell": {"a": 9.095, "b": 8.207, "c": 9.347, "beta": 97.94}, "sites": [["K", "4e", 0.4229, 0.2285, 0.0192], ["Fe", "2a", 0, 0, 0], ["Fe", "4e", 0.1388, 0.6427, 0.9981], ["H", "4e", 0.2193, 0.0362, 0.7298], ["H", "4e", 0.3806, 0.5045, 0.2078], ["P", "4e", 0.0988, 0.1988, 0.2896], ["P", "4e", 0.3041, 0.5638, 0.7319], ["O", "4e", 0.0078, 0.2039, 0.1404], ["O", "4e", 0.0353, 0.079, 0.389], ["O", "4e", 0.1344, 0.1366, 0.8601], ["O", "4e", 0.1848, 0.6254, 0.6128], ["O", "4e", 0.2596, 0.1261, 0.2636], ["O", "4e", 0.2798, 0.4952, 0.1547], ["O", "4e", 0.3053, 0.6526, 0.8747], ["O", "4e", 0.4553, 0.5493, 0.6849]], "relaxed_in": "r²SCAN+U (U = 2.5 eV on Fe)", "starting_structure": "a measured one from the Crystallography Open Database"}, "values": {"band_gap_eV": 3.88, "gap_type": "direct", "valence_top_at": "Γ", "conduction_bottom_at": "Γ", "least_direct_gap_eV": 3.88, "sizes_of_the_largest_moments_within_atomic_spheres_μB": {"Fe": 3.52}}, "ground_state": {"method": "r²SCAN+U", "program": "dft", "energy_above_hull_meV_per_atom": 0, "band_gap_eV": 3.23, "magnetic_order": "antiferromagnetic"}, "notes_on_the_results": {"notes": ["The valence bands are as high at the zone-boundary point k = (0.5, 0, 0), to within 0.01 eV."]}, "run_times": {"this_property": ["HSE06 single point with band energies (58 atoms, 8 k-points, bands at 4 k-points, spin-polarised): 1.7 min on 32 vCPUs (AMD EPYC)."]}}